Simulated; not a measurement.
{"material": "Hf0.5Zr0.5O2 with uncompensated vacancies on 6.25% of the O sites, stress-free", "series": ["Hf0.5Zr0.5O2 with n uncompensated anion vacancies, in a cell of 32 formula units, stress-free: the number n changes", "Fluorite oxides with 4 uncompensated anion vacancies, in a cell of 32 formula units, stress-free: the host changes"], "method": "Plane-wave PAW DFT in our DFT code, with static nuclei, in a neutral periodic cell of 32 formula units, Hf16Zr16O60. Structures were searched with the learned potential PET-MAD, which also proposed the steps, and relaxed on r²SCAN+rVV10's forces at the k-point (¼, ¼, ¼). Values in r²SCAN, PBEsol and LDA are each relaxed again in that functional, on its own lattice, and HSE06's are single points on the r²SCAN+rVV10 structures. Energies, gaps and charges are taken on four k-points that include Γ, after a search for lower electronic states, which also tries spin in the main method, and in the others if the gap is narrow. A gap is between the last filled and the first empty level there, a defect's included. The smooth cutoff is centred at 570 eV, or 510 eV in HSE06. The cell's edges are free and its angles held, but for the monoclinic phase's own. The polar phase's long axis is a, its polar and spacer layers alternate along b, and its polar axis is c. Space groups are those of the pure oxides. Each phase was tested for a plateau by relaxing its atoms further, towards 0.001 eV/Å, and then its cell if they moved, and any fall of over 0.5 meV per formula unit was kept. The cations are in one fixed quasi-random arrangement. Coordinations are Hoppe's effective ones, with their weighted bond lengths. Uncompensated vacancies were put in one at a time, and r²SCAN+rVV10 tried each on every distinct site of each stress-free phase. The search for the tetragonal phase leans against forms in which Hf and Zr lose their eighth bond, and of two searches for a sevenfold phase, one that keeps it whole is preferred to one that half collapses. Two cells' levels are lined up by the mean electrostatic potential at their O atoms. There is no vibrational, surface or interface energy.", "known_errors": ["The checks against measurements give mean differences, for r²SCAN+rVV10 unless another method is named. Our marks were set beforehand. A value's is in brackets, and changes between compositions or stresses have to be within 50% of their size, with 80% going the right way.", "The polar phase's lattice constants, against measured ones of HfO2 with Ce, Y or Zr and of ZrO2: 0.6% off on 16 values (mark 1%). This met our marks.", "The HSE06 gap, against a film of Hf0.5Zr0.5O2: 6% too high on 1 value (mark 10%). This met our marks.", "The tetragonal phase's energy over the monoclinic's at 0 K, against the heats of that change in hot HfO2 and ZrO2: 28% too high on 2 values (mark 30%); the change is 98% off. This missed our marks.", "Whether the dopants with which one lab found a high remanent polarisation (Y, La, Sr, Ba, Nd, Sm and Er) favour polar over monoclinic HfO2, at 6.25%, more than those with a low one (Al, Ga, In, Mg, Co and Ni): 42 of 42 pairs go the right way. This met our marks. The order within either group wasn't tested.", "Which way HfO2's phases move with more Y, Sr, Ba, Mg or Ce, against experiment: 5 of 6 go the right way. This met our marks. The wrong one is Mg's.", "Other dopants weren't checked, nor the effects of vacancies or strain.", "VASP's r²SCAN+rVV10 differs by 6% on 23 energies (of 36 meV per formula unit on average).", "In undoped crystals, on 33 energies (of 47 meV per formula unit on average), the differences from the RPA are 6% for r²SCAN+rVV10, 33% for r²SCAN, 13% for PBEsol, 35% for LDA and 50% for HSE06.", "A doped cell's stress-free phases are searched twice, the second time harder. So a lower form may remain.", "Another quasi-random arrangement of the dopants changed 84 energies between phases by 24% on average, and 28 meV per formula unit at most."], "energy_over_the_polar_phase_meV_per_formula_unit": {"monoclinic (P2₁/c)": {"r²SCAN+rVV10": -25.9, "r²SCAN": -40.3, "PBEsol": -37.8, "LDA": -28.1, "HSE06": -47.8, "methods_agree_on_the_sign": "yes"}, "antipolar orthorhombic (Pbca)": {"r²SCAN+rVV10": -20.6, "r²SCAN": -17.4, "PBEsol": -17.5, "LDA": -19.8, "HSE06": -14.4, "methods_agree_on_the_sign": "yes"}, "tetragonal (P4₂/nmc)": {"r²SCAN+rVV10": 32.2, "r²SCAN": 34.7, "PBEsol": 34.8, "LDA": 22.2, "HSE06": 33.2, "methods_agree_on_the_sign": "yes"}}, "lowest_of_these": {"r²SCAN+rVV10": "monoclinic", "r²SCAN": "monoclinic", "PBEsol": "monoclinic", "LDA": "monoclinic", "HSE06": "monoclinic"}, "changes": {"from": "Hf0.5Zr0.5O2, stress-free", "the monoclinic (P2₁/c) phase's energy over the polar phase's, in meV per formula unit": {"r²SCAN+rVV10": 13.0, "r²SCAN": 15.4, "PBEsol": 18.6, "LDA": 16.1, "HSE06": 17.8, "methods_agree_on_the_sign": "yes"}, "the antipolar orthorhombic (Pbca) phase's energy over the polar phase's, in meV per formula unit": {"r²SCAN+rVV10": -3.8, "r²SCAN": -4.4, "PBEsol": -3.5, "LDA": -3.9, "HSE06": -3.9, "methods_agree_on_the_sign": "yes"}, "the tetragonal (P4₂/nmc) phase's energy over the polar phase's, in meV per formula unit": {"r²SCAN+rVV10": -21.7, "r²SCAN": -21.7, "PBEsol": -15.7, "LDA": -17.0, "HSE06": -21.0, "methods_agree_on_the_sign": "yes"}, "the polar phase's gap, in eV": {"r²SCAN+rVV10": -3.0, "r²SCAN": -3.03, "PBEsol": -2.77, "LDA": -2.8, "HSE06": -3.54, "methods_agree_on_the_sign": "yes"}, "the polar phase's last filled and first empty levels, in eV": {"HSE06": [3.21, -0.32]}}, "phases": {"polar orthorhombic (Pca2₁)": {"search": "The last vacancy had 61 distinct sites, and r²SCAN+rVV10 refined 6.", "r²SCAN+rVV10": {"a_b_c_A": [5.246, 5.043, 5.02], "volume_per_cation_site_A3": 33.19, "by_element": {"Hf": {"coordination": 6.6, "bond_A": 2.13, "bader_charge_e": 2.69}, "Zr": {"coordination": 6.0, "bond_A": 2.136, "bader_charge_e": 2.42}, "O": {"coordination": 3.4, "bond_A": 2.131, "bader_charge_e": -1.36}}, "mean_anion_shifts_from_fluorite_A": {"tetragonal_along_a": 0.377, "polar_along_c": 0.326, "antipolar_along_c": 0.32}, "rms_shift_from_the_pure_phase_A": 0.06}, "r²SCAN": {"a_b_c_A": [5.259, 5.054, 5.038]}, "PBEsol": {"a_b_c_A": [5.237, 5.037, 5.011]}, "LDA": {"a_b_c_A": [5.195, 5.0, 4.963]}, "gap_eV": {"r²SCAN+rVV10": 1.58, "r²SCAN": 1.55, "PBEsol": 1.26, "LDA": 1.25, "HSE06": 2.18}, "lowest_sites_found": [{"what": "anion vacancy", "bonded_sites": ["Hf", "Zr", "Zr", "Zr"], "nearest_vacancy_A": 3.5}, {"what": "anion vacancy", "bonded_sites": ["Zr", "Zr", "Zr", "Zr"], "nearest_vacancy_A": 3.5}, {"what": "anion vacancy", "bonded_sites": ["Hf", "Zr", "Zr", "Zr"], "nearest_vacancy_A": 3.5}, {"what": "anion vacancy", "bonded_sites": ["Hf", "Zr", "Zr", "Zr"], "nearest_vacancy_A": 3.5}]}, "monoclinic (P2₁/c)": {"search": "The last vacancy had 61 distinct sites, and r²SCAN+rVV10 refined 6.", "r²SCAN+rVV10": {"a_b_c_A": [5.221, 5.089, 5.218], "angles_deg": [90.0, 90.0, 98.8], "volume_per_cation_site_A3": 34.25, "by_element": {"Hf": {"coordination": 6.7, "bond_A": 2.128, "bader_charge_e": 2.69}, "Zr": {"coordination": 6.0, "bond_A": 2.135, "bader_charge_e": 2.4}, "O": {"coordination": 3.4, "bond_A": 2.132, "bader_charge_e": -1.36}}}, "r²SCAN": {"a_b_c_A": [5.265, 5.116, 5.214], "angles_deg": [90.0, 90.0, 99.1]}, "PBEsol": {"a_b_c_A": [5.228, 5.09, 5.207], "angles_deg": [90.0, 90.0, 99.1]}, "LDA": {"a_b_c_A": [5.168, 5.043, 5.175], "angles_deg": [90.0, 90.0, 99.0]}, "gap_eV": {"r²SCAN+rVV10": 0.97, "r²SCAN": 0.94, "PBEsol": 0.73, "LDA": 0.73, "HSE06": 1.45}, "last_filled_and_first_empty_levels'_shifts_from_the_polar_phase_eV": {"HSE06": [0.54, -0.19]}, "lowest_sites_found": [{"what": "anion vacancy", "bonded_sites": ["Zr", "Zr", "Zr", "Zr"], "nearest_vacancy_A": 2.5}, {"what": "anion vacancy", "bonded_sites": ["Zr", "Zr", "Zr"], "nearest_vacancy_A": 2.5}, {"what": "anion vacancy", "bonded_sites": ["Zr", "Zr", "Zr"], "nearest_vacancy_A": 2.7}, {"what": "anion vacancy", "bonded_sites": ["Hf", "Zr", "Zr", "Zr"], "nearest_vacancy_A": 3.6}]}, "antipolar orthorhombic (Pbca)": {"search": "The last vacancy had 61 distinct sites, and r²SCAN+rVV10 refined 6.", "r²SCAN+rVV10": {"a_b_c_A": [5.236, 5.013, 5.032], "volume_per_cation_site_A3": 33.02, "by_element": {"Hf": {"coordination": 6.7, "bond_A": 2.131, "bader_charge_e": 2.7}, "Zr": {"coordination": 6.0, "bond_A": 2.141, "bader_charge_e": 2.41}, "O": {"coordination": 3.4, "bond_A": 2.134, "bader_charge_e": -1.36}}}, "r²SCAN": {"a_b_c_A": [5.245, 5.027, 5.05]}, "PBEsol": {"a_b_c_A": [5.229, 5.007, 5.025]}, "LDA": {"a_b_c_A": [5.191, 4.968, 4.979]}, "gap_eV": {"r²SCAN+rVV10": 1.2, "r²SCAN": 1.17, "PBEsol": 0.93, "LDA": 0.92, "HSE06": 1.69}, "last_filled_and_first_empty_levels'_shifts_from_the_polar_phase_eV": {"HSE06": [0.47, -0.03]}, "lowest_sites_found": [{"what": "anion vacancy", "bonded_sites": ["Zr", "Zr", "Zr"], "nearest_vacancy_A": 2.5}, {"what": "anion vacancy", "bonded_sites": ["Zr", "Zr", "Zr", "Zr"], "nearest_vacancy_A": 2.5}, {"what": "anion vacancy", "bonded_sites": ["Hf", "Zr", "Zr", "Zr"], "nearest_vacancy_A": 4.1}, {"what": "anion vacancy", "bonded_sites": ["Hf", "Zr", "Zr", "Zr"], "nearest_vacancy_A": 3.7}]}, "tetragonal (P4₂/nmc)": {"search": "The last vacancy had 61 distinct sites, and r²SCAN+rVV10 refined 6.", "r²SCAN+rVV10": {"a_b_c_A": [5.164, 5.051, 5.058], "volume_per_cation_site_A3": 32.99, "by_element": {"Hf": {"coordination": 6.5, "bond_A": 2.133, "bader_charge_e": 2.73}, "Zr": {"coordination": 6.2, "bond_A": 2.161, "bader_charge_e": 2.41}, "O": {"coordination": 3.4, "bond_A": 2.146, "bader_charge_e": -1.37}}, "rms_shift_from_the_pure_phase_A": 0.08, "share_of_Hf_and_Zr_with_eight_bonds_of_those_that_vacancies_allow": 1}, "r²SCAN": {"a_b_c_A": [5.192, 5.066, 5.072]}, "PBEsol": {"a_b_c_A": [5.147, 5.044, 5.052]}, "LDA": {"a_b_c_A": [5.087, 5.004, 5.013]}, "gap_eV": {"r²SCAN+rVV10": 0.94, "r²SCAN": 0.97, "PBEsol": 0.68, "LDA": 0.61, "HSE06": 1.47}, "last_filled_and_first_empty_levels'_shifts_from_the_polar_phase_eV": {"HSE06": [0.61, -0.1]}, "lowest_sites_found": [{"what": "anion vacancy", "bonded_sites": ["Hf", "Zr", "Zr", "Zr"], "nearest_vacancy_A": 2.6}, {"what": "anion vacancy", "bonded_sites": ["Zr", "Zr", "Zr", "Zr"], "nearest_vacancy_A": 2.6}, {"what": "anion vacancy", "bonded_sites": ["Zr", "Zr", "Zr", "Zr"], "nearest_vacancy_A": 4.0}, {"what": "anion vacancy", "bonded_sites": ["Hf", "Zr", "Zr", "Zr"], "nearest_vacancy_A": 4.4}]}, "non-polar orthorhombic (Pbcn)": {"not_found": "The Pbcn phase wasn't found with fewer vacancies, so there was no cell to put these in."}}, "r²SCAN+rVV10_structure_of_the_polar_phase": {"cell_A": [[10.492, 0.0, 0.0], [0.0, 10.085, 0.0], [0.0, 0.0, 10.039]], "fractional_positions": {"Hf": "0.0163 0.0064 0.0017; 0.0178 0.0107 0.4989; 0.9817 0.2404 0.7503; 0.0154 0.5102 0.5021; 0.9841 0.7421 0.2496; 0.2664 0.2431 0.4994; 0.2670 0.7425 0.4998; 0.4824 0.2412 0.2494; 0.4813 0.2420 0.7533; 0.5152 0.5077 0.0012; 0.5162 0.5085 0.5004; 0.4840 0.7392 0.2517; 0.7340 0.0085 0.7496; 0.7664 0.2399 0.0012; 0.7654 0.2404 0.5001; 0.7679 0.7397 0.9992", "Zr": "0.9836 0.2443 0.2505; 0.0143 0.5103 0.9936; 0.9877 0.7408 0.7474; 0.2354 0.0097 0.2460; 0.2344 0.0103 0.7493; 0.2609 0.2391 0.9974; 0.2335 0.5084 0.2483; 0.2330 0.5083 0.7506; 0.2670 0.7426 0.0004; 0.5185 0.0071 0.0018; 0.5163 0.0100 0.5001; 0.4849 0.7412 0.7491; 0.7354 0.0083 0.2519; 0.7334 0.5089 0.2515; 0.7315 0.5053 0.7514; 0.7686 0.7429 0.5030", "O": "0.1199 0.1465 0.3695; 0.1304 0.1507 0.6246; 0.1161 0.1472 0.8819; 0.0661 0.4112 0.1827; 0.1839 0.4141 0.4389; 0.0573 0.4167 0.6880; 0.1847 0.4181 0.9351; 0.1293 0.6471 0.1188; 0.1175 0.6471 0.3754; 0.1314 0.6481 0.6304; 0.0647 0.9141 0.1847; 0.1848 0.9134 0.4386; 0.0624 0.9185 0.6858; 0.1873 0.9142 0.9344; 0.3790 0.1049 0.1181; 0.3691 0.1062 0.3758; 0.3823 0.1040 0.6332; 0.3125 0.3346 0.1899; 0.4346 0.3386 0.4343; 0.3121 0.3361 0.6833; 0.4339 0.3359 0.9355; 0.3829 0.6030 0.1252; 0.3678 0.6046 0.3756; 0.3836 0.6061 0.6239; 0.3647 0.6065 0.8755; 0.3151 0.8344 0.1870; 0.4354 0.8372 0.4350; 0.3143 0.8384 0.6830; 0.4347 0.8423 0.9297; 0.6332 0.1458 0.1266; 0.6175 0.1484 0.3756; 0.6323 0.1467 0.6267; 0.6139 0.1428 0.8753; 0.5629 0.4121 0.1846; 0.6838 0.4115 0.4356; 0.5601 0.4124 0.6855; 0.6835 0.4099 0.9371; 0.6315 0.6459 0.1254; 0.6170 0.6456 0.3765; 0.6375 0.6411 0.6255; 0.6164 0.6441 0.8774; 0.5636 0.9122 0.1886; 0.6865 0.9162 0.4371; 0.5669 0.9109 0.6833; 0.6884 0.9102 0.9341; 0.8871 0.1067 0.1244; 0.8682 0.1064 0.3764; 0.8811 0.1039 0.6252; 0.8662 0.1031 0.8750; 0.8123 0.3381 0.1829; 0.9343 0.3399 0.4370; 0.8145 0.3378 0.6821; 0.9324 0.3360 0.9321; 0.8810 0.6050 0.1267; 0.8697 0.6034 0.3836; 0.8698 0.6049 0.8676; 0.8143 0.8369 0.1845; 0.9356 0.8421 0.4305; 0.8149 0.8357 0.6876; 0.9392 0.8325 0.9416"}}, "run_times": ["one phase's search with PET-MAD, and its r²SCAN+rVV10 relaxations in our DFT code, 5 runs (96 atoms): 59 to 85 s each on 4 vCPUs (AMD EPYC).", "r²SCAN+rVV10 single points in our DFT code with a vacancy on each distinct site, and relaxations with steps from PET-MAD, 5 runs (94 to 95 atoms): 2,392 to 3,809 s each on 4 vCPUs (AMD EPYC).", "r²SCAN+rVV10 single points in our DFT code with a vacancy on each distinct site, and relaxations with steps from PET-MAD, 12 runs (92 to 95 atoms): 1,367 to 2,154 s each on 8 vCPUs (AMD EPYC).", "tighter r²SCAN+rVV10 relaxations of the phases in our DFT code, 4 runs (92 atoms): 70 to 129 s each on 8 vCPUs (Intel Xeon).", "r²SCAN+rVV10 single points in our DFT code, with a search for lower electronic states and Bader charges (92 atoms): 2,031 s on 16 vCPUs (AMD EPYC).", "the phases, bands and saddle relaxed again in r²SCAN, in our DFT code, with steps from PET-MAD (92 atoms): 25,529 s on 8 vCPUs (AMD EPYC).", "tighter r²SCAN relaxations of the phases in our DFT code (92 atoms): 324 s on 8 vCPUs (AMD EPYC 9755).", "r²SCAN single points in our DFT code, with a search for lower electronic states (92 atoms): 2,855 s on 8 vCPUs (AMD EPYC 9755).", "the phases, bands and saddle relaxed again in PBEsol, in our DFT code, with steps from PET-MAD (92 atoms): 17,402 s on 8 vCPUs (AMD EPYC).", "tighter PBEsol relaxations of the phases in our DFT code (92 atoms): 253 s on 8 vCPUs (AMD EPYC 9755).", "PBEsol single points in our DFT code, with a search for lower electronic states (92 atoms): 1,407 s on 8 vCPUs (AMD EPYC 9755).", "the phases, bands and saddle relaxed again in LDA, in our DFT code, with steps from PET-MAD (92 atoms): 18,044 s on 8 vCPUs (AMD EPYC).", "tighter LDA relaxations of the phases in our DFT code (92 atoms): 242 s on 8 vCPUs (Intel Xeon).", "LDA single points in our DFT code, with a search for lower electronic states (92 atoms): 2,158 s on 8 vCPUs (Intel Xeon).", "HSE06 single points in our DFT code, with a search for lower electronic states (92 atoms): 296 s on one H200."]}